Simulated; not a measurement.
{"formula": "Sr4Bi2O", "space_group": "I4mm", "property": "vacancy", "of": {"defect": "Sr vacancy", "site": ["Sr", "4b", 0, 0.5, 0.1631], "charge": 0}, "method": {"name": "r²SCAN+rVV10 supercell, relaxed in a fixed cell", "program": "dft", "known_error": "In 25 pure metals the vacancy's energy was 0.3 eV from the measured one on average and up to 1.1 eV off, and five vacancies other than O's in compounds with a gap were 0.2 to 1.1 eV too low; no alloy or metallic compound was checked, and of magnetic compounds only two oxides, whose O vacancies were 0.3 and 0.9 eV too high."}, "notes": ["It is in a supercell of 63 atoms that repeats every 13.7 Å.", "In the compound the chemical potential of Sr is at most its element's, and wherever it is lower, the vacancy costs less by as much.", "Only the neutral defect was calculated, though in a crystal with a gap a charged one may cost less.", "An element's sites are numbered in the order in which the structure lists them.", "The values leave out spin–orbit coupling.", "The remaining notes are on the crystal's structure and ground state.", "Without spin–orbit coupling, the gap in r²SCAN+rVV10 of a compound of Pb, Bi or Po can be far wider than the real one, as it is in PbTe and Bi₂Te₃.", "With spin–orbit coupling a gap in r²SCAN+rVV10 is usually too narrow, so it needn't be nearer the real one than the gap without."], "caution": "Some of these results are doubtful; see the notes after them.", "structure": {"cell": {"a": 4.995, "c": 17.521}, "sites": [["Sr", "2a", 0, 0, 0], ["Sr", "2a", 0, 0, 0.3353], ["Sr", "4b", 0, 0.5, 0.1631], ["Bi", "2a", 0, 0, 0.5253], ["Bi", "2a", 0, 0, 0.8028], ["O", "2a", 0, 0, 0.1549]], "relaxed_in": "r²SCAN+rVV10", "starting_structure": "a calculated one from the Materials Project"}, "values": {"formation_energy_with_its_atom_put_in_its_element_eV": 3.43, "the_same_with_no_atom_moved_eV": 4.66, "element_as": "fcc Sr (space group Fm-3m, ferromagnetic in r²SCAN+rVV10, unlike the real metal; the moments lower that metal by about 8 meV per Sr atom)", "change_of_net_moment_muB": 0.0}, "ground_state": {"method": "r²SCAN+rVV10", "program": "dft", "energy_above_hull_meV_per_atom": 0, "magnetic_order": "none"}, "notes_on_the_results": {"notes": ["Of the sites that DFT relaxed, the cheapest is Sr3.", "Relaxing moves the nearest atoms: 2 O by 0.17 Å outwards.", "The crystal's gap in r²SCAN+rVV10 is 1.23 eV, and the vacancy leaves 2.0 holes in the valence band or near it. Electrons or holes crowd the band of so small a cell, and an estimate of that, 0.19 eV, has been taken off the energy. Even so, the vacancy's energy can lie 0.5 eV from a lone one's.", "Many real oxides, nitrides and halides trap a hole on one or two anions beside a cation's vacancy, and a functional without exact exchange tends to spread it. So such a vacancy's empty levels may lie much deeper in the gap, and nothing here shows that it is a shallow acceptor.", "One O lies 9.0 Å away, about as far as the supercell reaches, yet its bond to one Sr, which is 6.4 Å from the defect, goes from 2.71 to 2.93 Å. So the distortion may be that of the defect and its copies together, and a lone one's may differ. A learned potential (PET-OMat) gave DFT its first guesses, and found no other low minimum by pushing the atoms around this vacancy. Also relaxed: Sr1, 0.54 eV higher (its largest move is O's 0.59 Å and its shortest new contact is O–Sr at 2.44 Å); Sr2, 0.57 eV higher (its largest move is O's 0.20 Å)."]}, "run_times": {"this_property": ["The learned potential PET-OMat, relaxations of a supercell with a vacancy (62 atoms, 3 defect positions): 55 s on 16 vCPUs (Intel Xeon).", "r²SCAN+rVV10 relaxation in a fixed cell, 5 runs (4 k-points): from 53 s (63 atoms, 7 steps) to 92 s (62 atoms, 7 steps) on 16 vCPUs (Intel Xeon), summing to 5.8 min.", "r²SCAN+rVV10 single point, 13 runs: from 28 s (62 atoms, 4 k-points) to 74 s (62 atoms, 4 k-points, spin-polarised) on 16 vCPUs (Intel Xeon), summing to 9.8 min.", "r²SCAN+rVV10 single point, 2 runs (7 atoms): 9 s (36 k-points) and 11 s (72 k-points) on 4 vCPUs (Intel Xeon).", "Together these used 4.4 vCPU-hours.", "Its runs, timed or not, include those on the perfect crystal, but not any shared ones behind its element's energy."]}}